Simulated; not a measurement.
{"fragment": "Rh(CH3CH(CH2)CH3)F", "formula": "RhC4H9F", "abbreviations": {"CH3CH(CH2)CH3": "isobutyl, C4H9"}, "face": "RhAl(110)", "about": "Part of a network of reactions for the thermal atomic layer deposition of RhAl on itself. The slab was cut from the crystal at rev-vdW-DF2's lattice (a = 2.990 Å), and is 6.4 Å thick, with its lowest 50% of atoms held and Al and Rh outermost. In rev-vdW-DF2 it had the lowest surface energy of 8 endings of 5 low-index faces that aren't polar, each in its smallest cell, at chemical potentials midway between those of the film's equilibria with its two neighbouring solids. In rev-vdW-DF2's tests of this slab with Cl, CO and an adatom, a finer k-mesh than the energies' moved an energy of adsorption by up to 0.04 eV (2.3%), a wider cell (where the site was the same) by 0.009 eV (0.5%), and more held layers by 0.06 eV (3.7%), where the percentages are of those energies' mean size.", "method": "Plane-wave PAW DFT. rev-vdW-DF2 made the structures and vibrations, from starts that learned potentials proposed, and r²SCAN+rVV10, optB88-vdW and RPBE are single points on those structures. optB88-vdW is close kin to rev-vdW-DF2, so their agreement shows little, and RPBE has no dispersion, so it binds large fragments too weakly. A star marks what is adsorbed. Each fragment is alone in its cell on a clean face, where a film that grows is crowded and rough. Energies are electronic, with no zero-point energy unless they say so. The slab is Al32Rh32, with its lowest 32 atoms held, in a cell of 1.01 nm² by 25 Å, with a dipole correction. Its k-mesh is 2×2 shifted for structures and 3×3 for energies, which are extrapolated from a Gaussian smearing of 0.2 eV. Each energy had a search for lower electronic states. rev-vdW-DF2's also tested for a magnet, and the other methods have spin only where it found one. Free molecules and solids were relaxed in rev-vdW-DF2 too, in cells and meshes of their own, and each method has one cutoff for them and the slab. Atoms count as bonded within 1.22 times the sum of their covalent radii plus 0.1 Å, and hollows of different stacking aren't told apart. Wavenumbers are with the slab held still, so by the reduced mass the stretch of a bond to one of its atoms is too low, by up to about half where that atom is much the lighter.", "search": "The learned potential PET-MAD relaxed 112 starts, which were made by docking it at random sites. It then tried 96 changes to the lowest. Another learned potential relaxed 144 more starts. DFT relaxed 5 of the proposed structures.", "known_errors": ["Against 9 binding energies of H, O and small molecules on Ru, Rh and Ir, derived from measurements, the mean absolute error was 0.33 eV (29% of the mean size) in rev-vdW-DF2, 0.49 (43%) in r²SCAN+rVV10, 0.33 (29%) in optB88-vdW and 0.29 (25%) in RPBE. In rev-vdW-DF2, all of them were too strong. RPBE's error is mostly that of NH₃ and two alkanes, which it binds too weakly or not at all. In rev-vdW-DF2, 7 differences between them of over 0.2 eV (0.61 on average) were 25% off, and 100% had the right sign. So rev-vdW-DF2 missed our pass mark (0.2 eV and 25%, with differences under 50% off and 85% right in sign). Trends between faces are barely tested. No measured case had a halogen, a precursor or a large ligand, or was on Mo or a compound.", "In all 26 whole reactions that were checked against tabulated enthalpies (of metal halides, carbonyls and RuO₄), all four methods put the way from the gaseous precursor to the film too far uphill, by a mean 1.6 to 1.9 eV a molecule (47% to 57% of the mean size). Their spread doesn't show this error, and how it's shared among the steps is unknown.", "A random 75 early fragments were searched again, about three times as hard and from another seed. In rev-vdW-DF2 that found a state over 0.1 eV lower (3% of a mean formation energy) in 6 of them, by at most 0.8 eV. The larger ones among them had had about 50 to 65 starts on PET-MAD, where later ones have 112."], "first_starts_that_became_something_else_on_PET-MAD": {"Rh(CH3CH(CH2)CH3)* + F*": 51, "RhH(CH3C(CH2)CH3)F*": 2, "Rh* + CH3CH(CH2)CH3* + F*": 1}, "formation_energy_eV": {"reaction": "Rh(solid) + 4 CH4(g) + HF(g) → Rh(CH3CH(CH2)CH3)F* + 4 H2(g)", "rev-vdW-DF2": 2.38, "r²SCAN+rVV10": 2.42, "optB88-vdW": 2.17, "RPBE": 3.8, "range": "1.63 eV, 61% of their mean size (0.25 eV without RPBE)", "signs": "agree"}, "in_rev-vdW-DF2": {"bonded": "Rh to 2 Al and 2 Rh; F to 1 Al", "bonds_to_the_slab_Å": {"Rh1–Al(s)": [2.35, 2.53], "Rh1–Rh(s)": [2.88, 2.94], "F15–Al(s)": [1.8]}, "own_bonds_Å": {"Rh1–C2": 2.03, "C2–C5": 1.52, "C5–H6": 1.14, "C5–C7": 1.53, "C5–C11": 1.53, "Rh1–F15": 2.17}, "bader_charge_e": -1.4, "bader_charges_e": {"Rh1": -0.37, "C2": -0.19, "C5": 0.06, "C7": 0.01, "C11": 0.02, "F15": -0.83}, "work_function_eV": {"clean": 5.05, "with_it": 4.5}, "d_band_centre_of_the_bonded_atoms_when_clean_eV": -1.61, "largest_move_of_a_slab_atom_Å": 0.11, "poses_and_their_eV_above_it_on_the_structures_mesh": [["Rh to 2 Al and 2 Rh; F to 1 Al", 0.0], ["Rh to 2 Al and 2 Rh; F to 1 Al", 0.02], ["Rh to 2 Al and 2 Rh; C to 1 Rh; H to 1 Rh; F to 1 Al", 0.02]], "structure_Å": "Rh1 0.00 0.00 1.84; C2 -1.09 -1.56 2.56; H3 -1.28 -0.99 3.51; H4 -2.10 -1.80 2.16; C5 -0.32 -2.83 2.86; H6 -0.12 -3.36 1.86; C7 1.05 -2.55 3.48; H8 0.93 -2.09 4.47; H9 1.64 -3.48 3.61; H10 1.64 -1.87 2.84; C11 -1.14 -3.82 3.69; H12 -0.58 -4.75 3.86; H13 -1.37 -3.38 4.67; H14 -2.09 -4.07 3.19; F15 1.23 1.79 1.81; Al(s) 1.05 1.43 0.05; Al(s) -0.78 -1.15 -0.04; Rh(s) -1.62 1.33 -0.14; Rh(s) 1.86 -1.10 -0.15"}, "run_times": ["a search for a fragment's poses with the learned potential PET-MAD (79 atoms): 737 s on 16 vCPUs (AMD EPYC).", "relaxations with a learned potential, and not DFT (79 atoms): 27 s on one shared H100.", "rev-vdW-DF2 relaxation of a slab, 6 runs (64 to 79 atoms): 21 to 356 s each on 16 vCPUs (AMD EPYC, Intel Xeon).", "rev-vdW-DF2 single point on a slab, with a search for lower electronic states, 3 runs (64 to 79 atoms): 12 to 341 s each on 16 vCPUs (AMD EPYC, Intel Xeon).", "r²SCAN+rVV10 single point on a slab, with a search for lower electronic states, 2 runs (64 to 79 atoms): 72 to 97 s each on 16 vCPUs (AMD EPYC).", "optB88-vdW single point on a slab, with a search for lower electronic states, 2 runs (64 to 79 atoms): 21 to 91 s each on 16 vCPUs (AMD EPYC, Intel Xeon).", "RPBE single point on a slab, with a search for lower electronic states, 2 runs (64 to 79 atoms): 18 to 26 s each on 16 vCPUs (AMD EPYC).", "rev-vdW-DF2 force constants of an adsorbate by finite differences in the DFT code, 3 runs (79 atoms): 357 to 419 s each on 16 vCPUs (AMD EPYC, Intel Xeon)."]}